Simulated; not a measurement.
{"formula": "CdInAlCl6", "space_group": "P312", "property": "band gap", "method": {"name": "HSE06, without phonons or spin–orbit coupling, but for the values that name the coupling", "program": "dft"}, "notes": ["HSE06's band edges were sought on its k-mesh, at points where the ground state's bands lie at or near their edges, and where its own levels pointed to a narrower gap. So a place that symmetry doesn't fix is usually taken from those bands, and is only rough.", "Coordinates of k are in the reciprocal axes of the conventional cell."], "values": {"band_gap_eV": 4.07, "gap_type": "indirect", "valence_top_at": "near k = (0.32, 0.32, 0.17)", "conduction_bottom_at": "A", "least_direct_gap_eV": 4.24, "least_direct_gap_at": "A", "band_gap_with_spin_orbit_eV": 4.05}, "structure": {"cell": {"a": 6.474, "c": 6.817}, "sites": [["Cd", "1a", 0, 0, 0], ["In", "1d", "1/3", "2/3", 0.5], ["Al", "1e", "2/3", "1/3", 0], ["Cl", "6l", 0.3662, 0.0501, 0.7982]], "relaxed_in": "r²SCAN+rVV10", "starting_structure": "a calculated one from the Alexandria database"}, "ground_state": {"method": "r²SCAN+rVV10", "program": "dft", "energy_above_hull_meV_per_atom": 59, "band_gap_eV": 3.53, "magnetic_order": "none"}, "notes_on_the_results": {"notes": ["The gap with spin–orbit coupling is HSE06's, less the 0.02 eV that the coupling takes from the gap in r²SCAN on this structure."], "on_the_method": {"known_error": "In our tests on ten ionic halides to which it gave 4 to 6 eV, HSE06 was 1.1 to 2.6 eV narrower than the measured band gap."}}, "run_times": {"this_property": ["HSE06 single point with band energies (9 atoms, 3×3×3 k-mesh, bands at 5 k-points): 9 s on 16 vCPUs (AMD EPYC).", "r²SCAN single point, 2 runs (9 atoms): 7 s (4×4×4 k-mesh) and 20 s (192 k-points) on 4 vCPUs (Intel Xeon).", "r²SCAN single point with band energies, 3 runs (9 atoms, 4×4×4 k-mesh): from 14 s (bands at 16 k-points) to 27 s (bands at 55 k-points) on 4 vCPUs (Intel Xeon), summing to 59 s.", "r²SCAN+SOC single point with band energies (9 atoms, 4×4×4 k-mesh, with a search for the band edges over many further k-points): 10 s on 16 vCPUs (AMD EPYC).", "Together these used 11 vCPU-minutes.", "Of these, the runs added for a study of the band edges with spin–orbit coupling (methods run: r²SCAN, r²SCAN+SOC) used 8.4 vCPU-minutes.", "A calculation may also rest on runs that weren't added for it."]}}